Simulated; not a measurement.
{"property": "core-level binding energies and their shifts (XPS)", "surface": "bare TiN(100)", "species": "What this step leaves on the surface.", "step": "Dissociative adsorption, on bare TiN(100): H₂O dissociates at a bond to H", "equation": "H₂O → OH* + H*", "notation": "A star marks what is bound to the surface.", "molecules": ["H₂O, water"], "structure_from": "r²SCAN+rVV10 in our DFT code relaxed it, after a search with a learned potential. In that functional the step's energy is -1.14 eV, where a negative one is downhill. That doesn't show that the step occurs, and the product may have lower forms.", "series": ["Core levels after a step on several surfaces: H₂O dissociates at a bond to H, changing the surface", "Core levels after a step on bare TiN(100): HY dissociates at a bond to H, changing the molecule HY"], "slab": "The slab was cut from the bulk crystal, with 4 atomic layers. The lowest 2 are held at the bulk's places. Here its cell has 52 Ti, 52 N, O and 2 H in all, on 1.16 nm², which makes 0.86 of the added species per nm².", "definition": "A binding energy is the energy that takes one electron out of that atom's core shell, with the other electrons relaxed and the nuclei held, as in the main line of an X-ray photoelectron spectrum (XPS). It counts from the Fermi level. For a shift from a gas, the clean face's work function is added. A shift is this line less the other, so that a positive one is a higher binding energy. Its initial-state part is the change in the depth of the shell's Kohn–Sham level without a hole, and its final-state part is the rest, which is negative where the hole is better screened. Satellites, multiplets and vibrations are left out.", "method": "Plane-wave PAW DFT in VASP 6.6.1, in r²SCAN, RPBE and PBEsol, all on that one structure, with a cutoff of 450 eV, real-space projectors, Gaussian smearing of 0.15 eV, a Γ-centred 3×3 mesh, and the Coulomb kernel cut off across the vacuum. The PAW files are Ti_sv, N_GW, O and H. Each energy is the difference of two self-consistent total energies, with and without the hole (ΔSCF). The hole is spherical and has no spin, and the rest of the core is frozen. The runs have no spin. The electron goes to the Fermi level. Our own classical correction, for a charge and its mirror image with the calculated dipole, takes out the repulsion of the hole's periodic images. Charges are Bader's, from critic2, and count the hole's own. They're only a rough guide to a shift, since a hole makes its atom's basin swell, and the border between two atoms of one element moves easily. So a species' gain of Bader electrons overstates what the hole draws from the slab, most of all where its atom is bonded to the surface. A bond here is a distance within about 0.4 Å of the sum of two covalent radii.", "scale": "The calculation gives only differences, so each functional is made to match one measured line of each element, which no shift depends on: O 1s at 539.9 eV in H2O gas (as given by Ozaki et al., 2016); Ti 2p3/2 at 453.8 eV from the Fermi level in titanium (as given by the X-Ray Data Booklet); N 1s at 405.52 eV in NH3 gas (as given by Jana and Herbert, 2023).", "known_errors": "Our lab check was on faces of metals, clean and with atoms or small molecules. r²SCAN missed 19 measured shifts of the substrate's own top atoms by 0.07 eV on average, or 20% of their mean size (RPBE by 0.06 eV and PBEsol by 0.06 eV), and by 0.1 at most, and had the right sign in 15 of the 15 of 0.2 eV or more. It missed 34 binding energies by 0.20 eV on average, or 0.05% (RPBE by 0.26 eV and PBEsol by 0.27 eV), and by 0.7 at most. In a change of those from one species or surface to another it missed by 0.29 eV, or 23% of the changes' mean size. That met our own marks. It had no case like this one, with such a species on this sort of substrate, so these values' errors may be larger. The scale of Ti is set in a metallic crystal, and carries over to other materials less well. On such scales r²SCAN's binding energies of gases were off from measurements by -0.1 to +0.1 eV for Sn, -1.2 to -0.3 eV for Ti, -1.1 to -0.3 eV for Cr, +0.3 to +0.4 eV for Fe and +0.2 to +0.9 eV for Co (at most 0.3%), and no other element was tested. A distance between such a line and another element's has that error too, and shifts between like compounds should be surer. On the molecules by which we chose the PAW files, r²SCAN's shifts differed on average from those of all-electron PySCF, whose whole core relaxes, by 0.03 eV for O (2%; 8 molecules; 0.05 eV in the final-state part alone), 0.09 eV for Ti (3%; 3 molecules; 0.10 eV in the final-state part alone) and 0.04 eV for N (1%; 8 molecules; 0.02 eV in the final-state part alone). In tests on Al, Cu or Ru, a line moved by 0.02 eV on average and 0.07 at most with the holes twice as far apart, at the same coverage (6 holes, in PBEsol); by 0.01 eV on average and 0.02 at most with a finer k-mesh (6 holes, in PBEsol); by 0.04 eV on average and 0.14 at most with a cutoff of 600 eV and exact projectors (6 holes, in r²SCAN). At the top of a tall species the holes' distance moved one by 0.11 eV. No thicker slab of a metal was tested. No shift of a surface species from a free molecule was checked against measurements, and such a one also has the error of the face's vacuum level. The lines are for this coverage, and include the field of the species in the other cells. In three PBEsol tests outside metals, a quarter of the coverage moved a line by 0.14 to 0.37 eV, or 14 to 27% of the species' change to the vacuum level. A line also depends on its structure: bonds 0.02 Å shorter moved one molecule's Hf 4f by 0.22 eV.", "substrate": {"about": "Its own lines are of a hole in a supercell of 128 atoms of the bulk crystal, at the slab's calculated lattice. The scales' crystals have lattices of their own, so even a pure metal's line can differ a little from the one that sets its scale.", "binding_energy_eV": {"Ti 2p3/2": {"r²SCAN": 454.73, "RPBE": 454.75, "PBEsol": 454.76}, "N 1s": {"r²SCAN": 397.22, "RPBE": 397.22, "PBEsol": 397.43}}, "clean_face's_work_function_eV": {"r²SCAN": 2.71, "RPBE": 2.63, "PBEsol": 2.91}, "work_function_with_the_species_in_r²SCAN_eV": 3.54}, "lines": [{"line": "O 1s", "atom": "O1", "which_is": "O in OH, bonded to H, and to Ti of the surface", "atoms_like_it_with_itself": 1, "bond_lengths_ang": {"H": [0.97], "surface Ti": [1.83]}, "height_over_the_clean_face's_outermost_heavy_atom_ang": 2.0, "binding_energy_eV": {"r²SCAN": 530.71, "RPBE": 530.64, "PBEsol": 530.66}, "shifts": [{"from": "free H2O's O bonded to 2 H", "eV": {"r²SCAN": -6.48, "RPBE": -6.64, "PBEsol": -6.34}, "initial-state_part_in_r²SCAN_eV": -1.76, "final-state_part_in_r²SCAN_eV": -4.72}], "in_r²SCAN": {"bader_charge_without_and_with_the_hole_e": [-1.21, -0.79], "species'_gain_of_bader_electrons_with_the_hole": 0.45, "correction_for_the_hole's_images_already_included_eV": -0.03}}, {"line": "Ti 2p3/2", "atom": "Ti2", "which_is": "surface Ti bonded to 5 N, and to O of the species", "atoms_like_it_with_itself": 1, "bond_lengths_ang": {"N": [2.13, 2.13, 2.14, 2.15, 2.35], "species O": [1.83]}, "height_over_the_clean_face's_outermost_heavy_atom_ang": 0.2, "binding_energy_eV": {"r²SCAN": 455.6, "RPBE": 455.51, "PBEsol": 455.49}, "shifts": [{"from": "the substrate's own line", "eV": {"r²SCAN": 0.87, "RPBE": 0.76, "PBEsol": 0.74}, "initial-state_part_in_r²SCAN_eV": 0.7, "final-state_part_in_r²SCAN_eV": 0.17}], "in_r²SCAN": {"bader_charge_without_and_with_the_hole_e": [2.03, 1.68], "correction_for_the_hole's_images_already_included_eV": 0.0}}, {"line": "Ti 2p3/2", "atom": "Ti3", "which_is": "surface Ti bonded to H and 5 N", "atoms_like_it_with_itself": 1, "bond_lengths_ang": {"H": [1.78], "N": [2.12, 2.12, 2.13, 2.13, 2.19]}, "height_over_the_clean_face's_outermost_heavy_atom_ang": 0.0, "binding_energy_eV": {"r²SCAN": 454.98, "RPBE": 454.91, "PBEsol": 454.86}, "shifts": [{"from": "the substrate's own line", "eV": {"r²SCAN": 0.25, "RPBE": 0.16, "PBEsol": 0.11}, "initial-state_part_in_r²SCAN_eV": 0.19, "final-state_part_in_r²SCAN_eV": 0.06}], "in_r²SCAN": {"bader_charge_without_and_with_the_hole_e": [1.88, 1.5], "correction_for_the_hole's_images_already_included_eV": 0.0}}], "agreement_of_the_functionals": {"shifts_whose_sign_they_agree_on": 3, "shifts_whose_sign_they_disagree_on": 0, "their_mean_span": "0.19 eV, or 8% of the shifts' mean size"}, "clean_face's_top_atoms'_binding_energies_in_r²SCAN_eV": ["Ti bonded to 5 N, 0.2 Å deep: 454.80", "Ti bonded to 6 N, 2.2 Å deep: 454.55"], "structure": {"about": "In Å, with z along the outward normal. The atoms with lines are numbered, and the rest of the species and the slab's nearest atoms follow.", "cell_ang": [[10.77, 0.0, 0.0], [0.0, 10.77, 0.0], [0.0, 0.0, 19.0]], "atoms": ["O1 0.00 0.00 0.00", "Ti2 0.08 -0.06 -1.82", "Ti3 -2.42 1.61 -2.01", "H -0.77 0.51 0.31", "H -2.35 1.57 -0.23", "N -4.49 1.19 -2.08", "N -2.83 3.69 -2.08", "N 0.49 -2.13 -2.09", "N -2.00 -0.48 -2.11", "N -0.33 2.03 -2.11", "N 2.15 0.36 -2.09", "N -2.41 1.60 -4.20", "N 0.07 -0.05 -4.17", "Ti -4.90 3.26 -2.20", "Ti -4.08 -0.88 -2.20", "Ti -0.76 4.10 -2.20", "Ti 2.56 -1.71 -2.21", "Ti -1.58 -2.54 -2.21", "Ti 1.73 2.43 -2.21", "Ti -4.45 1.19 -4.21", "Ti -2.82 3.65 -4.21", "Ti -1.97 -0.44 -4.21", "Ti -0.36 1.98 -4.21", "Ti 0.48 -2.09 -4.22", "Ti 2.11 0.36 -4.22"]}, "run_times": ["the ground state of a slab in VASP, in PBEsol and then RPBE and then r²SCAN (107 atoms): 3,259 s on 16 vCPUs (AMD EPYC).", "a core hole of a slab in VASP, in PBEsol and then RPBE and then r²SCAN, 3 runs (107 atoms): 2,011 to 3,652 s each on 16 vCPUs (AMD EPYC)."]}